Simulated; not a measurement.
{"formula": "(O2)FeF6", "space_group": "P-1", "property": "refractive index and optical absorption", "method": {"name": "r²SCAN+rVV10 by independent particles, moved to HSE06's gap, without excitons, local fields, phonons or spin–orbit coupling", "program": "dft", "known_error": "We have no test on magnets, and in our tests on 54 other crystals with direct gaps over 1.2 eV, it missed the refractive index measured below the gap by 3% on average."}, "notes": ["Local fields, which are strong in an O–O pair, would lower the index most along its bond, and can halve the birefringence.", "The onsets share the error of HSE06's gap. In our tests on 44 magnetic insulators of 3d metals, HSE06 missed the measured gap, mostly an edge of absorption, by 0.7 eV on average, and was usually too wide.", "The remaining notes are on the crystal's structure and ground state.", "Without a U, the gap in r²SCAN+rVV10 of a compound with moments on an open d shell can be several times too narrow.", "r²SCAN+rVV10 can choose the wrong magnetic order, or give one to a crystal that really has none."], "caution": "Some of these results are doubtful; see the notes after them.", "structure": {"cell": {"a": 4.883, "b": 4.933, "c": 4.816, "alpha": 73.91, "beta": 97.71, "gamma": 77.62}, "sites": [["Fe", "1a", 0, 0, 0], ["O", "2i", 0.4841, 0.4155, 0.4443], ["F", "2i", 0.0809, 0.2001, 0.6788], ["F", "2i", 0.3047, 0.0361, 0.2104], ["F", "2i", 0.2091, 0.6743, 0.9726]], "relaxed_in": "r²SCAN+rVV10", "starting_structure": "a calculated one, made by putting other elements into a structure from the Materials Project or the Crystallography Open Database and relaxing it with the learned potential PET-OMat"}, "values": {"refractive_index_at_long_wavelengths": 1.97, "electronic_permittivity": 3.92, "refractive_index_at_589_nm": 2.13, "refractive_index_at_589_nm_by_polarisation": {"at 19° from a": 1.87, "at 28° from b": 2.02, "at 54° from c": 2.49}, "birefringence_at_long_wavelengths": 0.422, "birefringence_at_589_nm": 0.619, "abbe_number": null, "onset_of_direct_absorption_at_1_per_μm_eV": 2.75, "onset_above_band_gap_eV": 0.01, "onset_of_direct_absorption_at_10_per_μm_eV": 3.14, "direct_absorption_at_589_nm_per_μm": 0, "efficiency_of_an_ideal_solar_cell_0.5_μm_thick_by_direct_absorption_percent": 7.1}, "ground_state": {"method": "r²SCAN+rVV10", "program": "dft", "energy_above_hull_meV_per_atom": 0, "magnetic_order": "antiferromagnetic"}, "notes_on_the_results": {"notes": ["Every transition is moved up by 1.57 eV, which makes the least direct gap 2.75 eV, as in HSE06. That is also its band gap, to within 0.02 eV.", "The transition across r²SCAN+rVV10's least direct gap is forbidden or nearly so: its Kane energy 2|p|²/m is under 0.01 eV. No transition at that point up to 3.0 eV higher has a mean Kane energy of 1 eV.", "Some polarisation reaches 1 per μm at 2.75 eV, and at 3.04 eV all of them do, a spread of 0.30 eV. The first polarisation lies at 35° from c and the last at 40° from a, 28° apart. In between, the strongest absorption falls back to 0.20 per μm, at 2.96 eV.", "Up to 10 eV, the mean ε₂, smoothed by 0.1 eV, has peaks of 4.7 at 3.3 eV, 6.4 at 4.8 eV, 5.5 at 7.3 eV and 5.1 at 8.5 eV.", "The mean index rises by 0.1783 from 656 to 486 nm, for an Abbe number of 6.3, which doesn't count, since the crystal absorbs at or near those wavelengths.", "The mean indices, the absorption, its onsets and the efficiency are from n and k averaged over the three principal polarisations, whose permittivities are the eigenvalues of the complex tensor. The electronic permittivity is the mean of those eigenvalues in the static limit, and so needn't be the mean index squared.", "Sunlight (AM1.5G) offers 3.6 mA/cm² above the band gap of 2.74 eV, of which a film 500 nm thick on a mirror, with no reflection at its front, absorbs 3.2. With only the radiative loss of a perfect absorber with that gap, a film's efficiency would be 7.1%. That is as uncertain as the absorption near the edge.", "At photon energies where a polarisation has a negative ε₁ and an ε₂ under 0.05, it reflects light and hardly absorbs it, so its k counts as zero in the absorption, the onsets and the efficiency.", "The shift exceeds the gap that it corrects, so the strength of the absorption near the edge is uncertain. Where that absorption is strong, the index is uncertain too, even at long wavelengths. In a magnet one shift for all transitions is crude, and those within an ion's own shell, which colour many such crystals, are missing.", "The remaining notes are on the crystal's structure and ground state.", "The crystal's relaxation moved far from the starting structure."]}, "run_times": {"this_property": ["HSE06 single point with band energies (18 atoms, 40 k-points, bands at 6 k-points, spin-polarised): 2.2 min on 16 vCPUs (Intel Xeon).", "PBEsol+U single point (18 atoms, 12 k-points, spin-polarised): 8 s on 4 vCPUs (Intel Xeon).", "PBEsol+U single point (18 atoms, 12 k-points, spin-polarised): 6 s on 16 vCPUs (Intel Xeon).", "HSE06 single point with band energies, 2 runs (18 atoms, 40 k-points, bands at 6 k-points, spin-polarised): 9.5 to 11 min each on 16 vCPUs (Intel Xeon).", "PBEsol+U search for the lowest filling of the orbitals (18 atoms, 12 k-points, spin-polarised, light settings): 11 s on 4 vCPUs (Intel Xeon).", "r²SCAN+rVV10 single point with independent-particle optics, stopped by an error (18 atoms, 192 k-points, 59 empty bands, spin-polarised): 64 s on 16 vCPUs (Intel Xeon).", "r²SCAN+rVV10 single point with independent-particle optics, 2 runs (18 atoms, 192 k-points, spin-polarised): 4.8 min (1 k-point for the optics, 33 empty bands) and 2.2 h (59 empty bands, k·p interpolation between the k-points) on 4 vCPUs (Intel Xeon).", "Together these used 16 vCPU-hours."]}}